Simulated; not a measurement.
{"formula": "Be2TeSe", "space_group": "I-42d", "property": "point defect", "of": {"defect": "Te vacancy"}, "method": {"name": "r²SCAN supercell at one k-point, searched from several starting structures in PBEsol, corrected for its size, and set against HSE06's band edges", "program": "VASP 6.6.1, with our DFT code for the band edges and the permittivity, and pydefect 0.10.1 for the correction", "known_error": "Seven anion vacancies' levels were 0.6 eV from measured ones on average; formation energies were 0.5 eV off for Schottky and Frenkel pairs, nearly all in halides, and a like calculation of neutral oxygen vacancies was 0.8 eV off."}, "notes": ["The remaining notes are on the crystal's structure and ground state.", "The gap in r²SCAN is typically 20 to 30% too narrow, by our tests.", "With spin–orbit coupling a gap in r²SCAN is usually too narrow, so it needn't be nearer the real one than the gap without."], "caution": "Some of these results are doubtful; see the notes after them.", "structure": {"cell": {"a": 5.412, "c": 10.811}, "sites": [["Be", "8d", 0.2779, 0.25, 0.125], ["Te", "4a", 0, 0, 0], ["Se", "4b", 0, 0, 0.5]], "relaxed_in": "r²SCAN", "starting_structure": "a calculated one from the Alexandria database"}, "values": {"host_band_gap_eV": 2.95, "stable_charges": [2, 1, 0, -2], "transition_levels": [{"charges": "+2/+1", "above_valence_band_eV": 1.47, "below_conduction_band_eV": 1.49}, {"charges": "+1/0", "above_valence_band_eV": 1.69, "below_conduction_band_eV": 1.27}, {"charges": "0/-2", "above_valence_band_eV": 2.43, "below_conduction_band_eV": 0.52}], "formation_energy_with_fermi_level_at_valence_band_top_eV": {"+2": 0.48, "+1": 1.95, "0": 3.63, "-1": 6.31, "-2": 8.49, "-3": 11.86}, "formation_energy_with_fermi_level_in_mid_gap_eV": 3.42, "growth_for_these_energies": {"favours_the_defect": "most", "chemical_potentials_from_elements_at_0_K_eV": {"Te": -0.93}, "in_equilibrium_with": ["the phases into which the crystal would decompose, in its place", "elemental Be", "solid BeTe from the Materials Project"]}, "opposite_growth": {"chemical_potentials_from_elements_at_0_K_eV": {"Te": 0.0}, "in_equilibrium_with": ["the phases into which the crystal would decompose, in its place", "elemental Te"], "adds_to_formation_energy_eV": 0.93}, "unpaired_electrons": {"+2": 0, "+1": 1, "0": 0, "-2": 0}, "capture_of_a_carrier": {"charge_before": 2, "captures": "electron", "zero_phonon_line_eV": 1.49, "relaxation_energy_eV": 0.36, "mean_phonon_energy_meV": 28, "huang_rhys_factor": 12.9, "classical_barrier_to_nonradiative_capture_eV": 0.88, "emission_peak_if_radiative_eV": 1.13, "emission_width_at_300_K_eV": 0.34}}, "ground_state": {"method": "r²SCAN", "program": "our DFT code", "energy_above_hull_meV_per_atom": 28, "magnetic_order": "none"}, "notes_on_the_results": {"notes": ["Charges from +2 to −4 were calculated, in a supercell of 48 atoms whose images lie 10.1 Å apart. There, at one mean-value k-point, away from Γ, VASP relaxed 20 defect structures with PBEsol, and then, with r²SCAN, the best at each charge that the defect held. A relaxation stops, often at its first step in the second functional, once it is predicted to gain under 4 meV more in the first or 8 meV in the second, and that gain is counted. One that runs out of steps may have up to 50 meV left. The size correction (after Kumagai and Oba) uses a static permittivity of 8.0.", "Aligned by the mean electrostatic potential, HSE06's valence-band top lies 0.31 eV below r²SCAN's, and its conduction-band bottom 0.03 eV above r²SCAN's, whose gap is 2.62 eV with the supercell's settings. These values leave out spin–orbit coupling, which narrows the ground state's gap by 0.19 eV. Unless it is said below, a deep level stays put while those edges move, so its depth changes by that edge's shift.", "The level (0/−2) takes more than one electron at once (negative U), and there the charge −1 lies 0.25 eV higher.", "At a charge of +2, its 4 nearest Be (at first 2.43 Å away) move about 0.5 Å outwards. At a charge of +1, with one unpaired electron and 67% of the atoms' spin on four Be, its 4 nearest Be (at first 2.43 Å away) move about 0.2 Å outwards. At a charge of 0, its 4 nearest Be (at first 2.43 Å away) move about 0.15 Å inwards. At a charge of −2, one Be atom nearby moves 2.7 Å, into the empty site, and then has 3 Be at 2.10 to 2.18 Å.", "These energies put the crystal 28 meV per atom above its competing phases of other formulas, which is within the functional's error, so it is taken as level with them, which narrows the chemical potentials' range or fixes them.", "At a charge of +2 the defect can capture an electron from the conduction-band bottom, which frees 1.49 eV. The atoms then move, by 1.9 amu^½ Å in mass-weighted distance, and give 0.36 eV to phonons, so the emission peaks at 1.13 eV. Of that relaxation, 0.05 eV is the correction for the cell's size, mostly for the ions' polarisation beyond it. The motion and its forces are only those within the cell. By the forces that set off that motion, the phonons' mean energy is 28 meV, and so the Huang–Rhys factor is 13. That makes the band 0.24 eV wide at half its height in the cold, and 0.34 eV at 300 K. The two states' parabolas cross 0.88 eV up, which is the classical barrier to capture without light. Any error in HSE06's gap passes into these energies. Stiff modes rule the phonons' mean energy, so the Huang–Rhys factor is a lower bound. In our tests in GaN, this method's emission peaks were 0.15 to 0.9 eV too low.", "With the Fermi level at the valence-band top, the formation energy is 15.54 eV at a charge of −4. By these runs that charge is never stable, and in a larger cell the defect may not keep it.", "The size correction reaches 3.2 eV, so the energy at a charge of −2 and −3 is less sure. The charge +1 is stable by only 0.11 eV, which is within this method's error, so it may not be stable at all. At a charge of −2 it has in effect become Be on Te's site beside a vacancy of Be. No barrier to that change was calculated, so a plain vacancy may persist, with other levels. Only the nearest neighbours are listed, so longer bonds may be left out. HSE06 often makes so wide a gap too narrow, by a few tenths of an eV or, in the widest, by over 2 eV, so levels may lie further from one edge or both than is given, and one just inside the true gap may be missed. The edges' error also passes into the formation energies of charged states, and of those with a shallow or localised carrier."]}, "run_times": {"this_property": ["Our DFT code, r²SCAN single point (8 atoms, 75 k-points): 6 s on 4 vCPUs (Intel Xeon Platinum 8375C).", "Our DFT code, HSE06 single point with band energies (8 atoms, 75 k-points, bands at 1 k-point): 41 s on 16 vCPUs (AMD EPYC).", "Our DFT code, r²SCAN single point with band energies (8 atoms, 147 k-points, bands at 4 k-points): 9 s on 4 vCPUs (AMD EPYC).", "Our DFT code, r²SCAN DFPT Γ-point phonons, permittivity and Born charges with their ground state (8 atoms, 5×5×5 k-mesh, further k-points of its own for the field's response): 16 s on 16 vCPUs (AMD EPYC).", "pydefect, finite-size charge corrections, 24 runs: 2 to 3 s each on 4 vCPUs (AMD EPYC), summing to 55 s.", "Its runs, timed or not, include those on the perfect crystal, and any on an element, but not those behind its hull of competing phases."]}}